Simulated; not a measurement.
{"material": "amorphous SiO₂/largely crystalline HfO₂ with an oxide layer of 75% Ca and 25% Ra", "family": "dipole layers between amorphous silica and largely crystalline hafnia", "design": {"dopant": "Ca", "codopant": "Ra", "share": 25}, "added_cations_1e14_per_cm2": {"Ca": 5.44, "Ra": 1.81}, "method": "Learned potentials made this structure. NEP89 quenched the two films, and PET-MAD relaxed them, and then, with every mass set to 25 u, melted the middle of the stack at 5000 K, held it at 3200 K for 4.5 ps, cooled it to 1400 K in 9 ps and then to 100 K, and relaxed it. r²SCAN at 500 eV (PAW, Γ point, dipole correction) then relaxed it for up to 12 steps, towards 0.12 eV/Å. Atoms tagged 0 stayed where the potentials put them, and those tagged 2 moved as one body. The undoped stacks' and crystalline oxides' values were calculated beforehand in the DFT code, with the same PAW files. A threshold shift is the vacuum step of a blank, which is the same stack with a layer of HfO₂, less this stack's.", "check_against_measurements": "This method missed its check: for six elements, differences between mean shifts were 0.32 V off, where 0.25 was allowed and predicting no change gives 0.44. That supports a large change's direction, and not its size. The other quantities are unchecked. No measured shift was compared for Ca. No measured shift was compared for Ra.", "limits": "There is no silicon channel, gate metal or fixed charge, and the layer was put at the interface by hand. The potentials have no explicit long-range electrostatics. PET-MAD's energies favour large dipoles more than r²SCAN's do, so it probably exaggerates differences between layers. The slab's free faces can set its gap. The melt's height is fixed by an assumed volume for each oxide, which the added thickness mostly repeats.", "note": "This is one small glass. Its step scatters from glass to glass by 0.6 to 1.2 V, depending on the layer, so only the mean of many is a prediction. A state's shares are as the DFT code divides it among the atoms, and another division would give other shares.", "zero_of_the_shifts": "The blank only adds HfO₂ to HfO₂, which should shift nothing, yet its vacuum step lies 0.26 ± 0.05 V from that of the stack with no layer, for an unknown cause. So the zero of these shifts is unsure by about that much, and those from the blank were mostly more negative than the measured ones.", "threshold_shift_of_all_cells_V": {"mean": -1.107, "standard_error": 0.083, "cells": 127, "mean_from_the_stack_with_no_layer": -0.846}, "r2SCAN": {"vacuum_step_hafnia_less_silica_eV": -0.654, "slab_gap_eV": 3.854, "highest_filled_state_shares": {"Si": 0.01, "O": 0.93, "Hf": 0.02, "Ra": 0.02, "Ca": 0.02}, "lowest_empty_state_shares": {"Si": 0.0, "O": 0.4, "Hf": 0.6, "Ra": 0.0, "Ca": 0.0}, "threshold_shift_V": 0.033, "largest_force_left_eV_per_angstrom": 0.05, "dopants": {"Ca": {"effective_coordination_number": 5.14, "oxygen_bond_angstrom": 2.345, "share_of_its_oxygens_on_Si": 0.52, "share_of_its_oxygens_on_Hf": 0.63}, "Ra": {"effective_coordination_number": 7.12, "oxygen_bond_angstrom": 2.783, "share_of_its_oxygens_on_Si": 0.44, "share_of_its_oxygens_on_Hf": 0.69}}, "Si_O_Si_bridges": 42, "oxygens_on_one_Si": 12, "O_O_bonds": 0}, "structure_from_the_learned_potentials": {"cell_angstrom": [10.5, 10.5, 29.0], "elements": "Si O O Si Si O O O O Si O O O Si O Si O Si O O O O Si O Si Si Si Si O O Si O O O Si Si Si Si O O O O Si O O O Si O O O O O O O O Si O O O O O O O O O Si O Si O Si O Si O O O Hf O O Hf O Hf Hf Hf O O Hf Hf O Hf O O O Hf O Hf O O O O O Hf Hf O O Hf O Hf O O O O O O Hf Hf O O Hf O O O O O Hf O Hf O O O Hf O Hf O O O Hf Hf O O Hf O O O O O Ra Ca Ca O O Ra O O Ca O O O Ca Ca Ca", "tags": "0111101011101010110111000111001100110100100001010011111111011110001000012122112121212112222112111121222122111121111221221211222222122112121121211111111111111111", "positions_angstrom": [[6.169, 8.598, 8.452], [0.85, 10.115, 11.24], [9.861, 3.117, 9.911], [10.184, 9.798, 10.219], [10.401, 6.597, 12.593], [3.147, 6.063, 6.693], [0.342, 3.092, 12.464], [7.966, 6.501, 5.949], [5.425, 8.031, 9.772], [8.469, 8.635, 14.046], [4.59, 7.929, 14.877], [3.481, 0.656, 8.112], [8.7, 4.192, 16.281], [1.668, 5.991, 7.383], [7.036, 7.871, 14.055], [1.436, 3.488, 6.084], [3.292, 9.094, 10.836], [1.245, 3.063, 13.844], [7.749, 8.847, 8.643], [4.208, 3.409, 11.559], [5.067, 1.281, 10.145], [1.002, 7.099, 11.441], [9.06, 3.06, 6.429], [9.16, 4.525, 7.074], [2.323, 1.757, 8.3], [10.5, 4.009, 11.157], [5.563, 8.442, 13.669], [1.895, 6.206, 10.414], [2.502, 4.258, 5.07], [5.231, 5.897, 5.293], [9.142, 8.172, 8.992], [0.723, 6.298, 13.931], [0.892, 1.212, 8.822], [1.892, 6.64, 8.863], [4.314, 7.845, 10.916], [9.814, 3.014, 16.228], [6.396, 6.218, 6.437], [2.377, 10.016, 11.836], [6.425, 4.864, 7.374], [9.197, 1.808, 7.463], [9.39, 7.792, 13.023], [5.918, 7.503, 7.292], [6.14, 3.351, 6.797], [2.119, 2.193, 6.748], [5.834, 2.175, 7.866], [2.925, 2.705, 9.465], [3.899, 4.96, 5.72], [3.435, 6.454, 10.873], [10.445, 3.09, 5.489], [4.702, 3.563, 6.048], [5.427, 9.988, 13.341], [2.951, 1.055, 11.659], [1.381, 4.684, 10.594], [9.67, 5.293, 11.817], [4.998, 7.652, 12.357], [3.754, 2.112, 10.742], [1.666, 1.592, 14.201], [9.216, 0.612, 9.955], [7.493, 2.953, 5.914], [4.89, 2.522, 13.859], [9.237, 8.496, 10.607], [10.435, 9.154, 8.694], [0.481, 3.629, 15.212], [9.209, 6.753, 8.28], [0.376, 6.528, 6.462], [5.028, 0.92, 8.531], [8.278, 10.228, 13.719], [9.854, 1.72, 8.945], [5.696, 10.062, 8.031], [9.309, 6.097, 6.832], [1.32, 4.409, 7.443], [4.163, 3.767, 13.171], [7.36, 10.045, 22.112], [7.877, 0.723, 17.958], [2.106, 2.309, 23.877], [5.61, 3.681, 22.402], [7.17, 5.867, 18.548], [4.314, 2.983, 18.023], [3.862, 6.264, 23.505], [2.097, 8.721, 20.173], [2.11, 3.679, 22.404], [4.031, 2.026, 19.766], [9.109, 8.931, 22.405], [9.126, 6.1, 20.08], [5.612, 5.119, 23.928], [7.41, 1.956, 19.764], [0.347, 7.106, 19.751], [7.358, 7.519, 21.92], [0.362, 6.266, 23.505], [0.357, 7.518, 21.92], [9.109, 7.56, 23.878], [5.591, 8.252, 20.208], [9.237, 9.91, 18.753], [5.611, 10.369, 23.927], [0.218, 2.142, 19.785], [0.007, 5.896, 17.947], [5.408, 5.207, 16.435], [9.147, 3.46, 20.178], [2.107, 7.559, 23.88], [1.735, 9.531, 16.246], [2.109, 8.93, 22.406], [7.361, 6.266, 23.504], [3.854, 7.518, 21.921], [5.741, 0.915, 19.938], [0.36, 1.016, 23.502], [0.36, 10.044, 22.114], [2.017, 9.672, 18.157], [3.776, 8.392, 18.012], [3.395, 0.54, 18.607], [10.322, 3.093, 17.865], [0.356, 2.268, 21.918], [4.375, 5.977, 18.615], [0.568, 0.547, 18.638], [8.922, 4.744, 18.473], [7.488, 7.402, 19.818], [9.11, 10.369, 23.928], [3.853, 2.268, 21.919], [4.376, 6.947, 16.614], [0.361, 4.795, 22.115], [2.11, 10.368, 23.929], [2.085, 2.918, 20.074], [5.607, 2.311, 23.873], [7.338, 3.294, 18.281], [3.65, 7.367, 19.86], [2.112, 5.118, 23.93], [3.86, 1.017, 23.503], [9.107, 2.311, 23.874], [3.86, 4.794, 22.114], [5.607, 7.56, 23.876], [9.11, 3.682, 22.402], [0.233, 8.489, 18.244], [7.36, 1.017, 23.501], [3.859, 10.044, 22.115], [9.089, 0.86, 20.207], [2.638, 6.44, 16.069], [5.609, 8.932, 22.404], [5.676, 4.437, 18.326], [7.355, 2.27, 21.918], [5.578, 3.538, 20.269], [7.771, 0.448, 15.794], [9.111, 5.119, 23.928], [9.169, 8.648, 20.347], [7.361, 4.796, 22.112], [6.078, 10.088, 16.2], [7.196, 1.992, 14.833], [2.177, 4.319, 17.428], [0.445, 10.339, 14.555], [6.612, 1.179, 12.817], [4.879, 5.125, 13.563], [2.568, 4.019, 13.622], [3.864, 0.538, 15.217], [7.675, 8.641, 18.322], [2.3, 9.446, 13.313], [6.612, 4.149, 14.891], [9.669, 1.448, 15.892], [2.057, 6.113, 19.836], [9.208, 8.811, 15.497], [0.411, 7.326, 16.114], [2.984, 6.588, 13.657], [5.695, 9.846, 18.354]]}, "structure_after_r2SCAN": {"cell_angstrom": [10.5, 10.5, 29.0], "elements": "Si O O Si Si O O O O Si O O O Si O Si O Si O O O O Si O Si Si Si Si O O Si O O O Si Si Si Si O O O O Si O O O Si O O O O O O O O Si O O O O O O O O O Si O Si O Si O Si O O O Hf O O Hf O Hf Hf Hf O O Hf Hf O Hf O O O Hf O Hf O O O O O Hf Hf O O Hf O Hf O O O O O O Hf Hf O O Hf O O O O O Hf O Hf O O O Hf O Hf O O O Hf Hf O O Hf O O O O O Ra Ca Ca O O Ra O O Ca O O O Ca Ca Ca", "tags": "0111101011101010110111000111001100110100100001010011111111011110001000012122112121212112222112111121222122111121111221221211222222122112121121211111111111111111", "positions_angstrom": [[6.169, 8.598, 8.452], [0.934, 10.045, 11.183], [9.875, 3.098, 9.905], [10.239, 9.78, 10.189], [10.515, 6.45, 12.56], [3.147, 6.063, 6.693], [0.475, 2.962, 12.42], [7.966, 6.501, 5.949], [5.509, 7.98, 9.784], [8.589, 8.414, 14.031], [4.742, 7.667, 14.898], [3.481, 0.656, 8.112], [8.882, 3.826, 16.258], [1.668, 5.991, 7.383], [7.155, 7.659, 13.973], [1.436, 3.488, 6.084], [3.38, 9.035, 10.763], [1.402, 2.83, 13.793], [7.749, 8.847, 8.643], [4.238, 3.407, 11.491], [5.108, 1.263, 10.127], [1.07, 7.011, 11.411], [9.06, 3.06, 6.429], [9.16, 4.525, 7.074], [2.323, 1.757, 8.3], [10.61, 3.913, 11.149], [5.666, 8.254, 13.69], [1.966, 6.135, 10.389], [2.502, 4.258, 5.07], [5.231, 5.897, 5.293], [9.147, 8.18, 8.983], [0.853, 6.109, 13.869], [0.892, 1.212, 8.822], [1.892, 6.64, 8.863], [4.378, 7.773, 10.909], [10.021, 2.677, 16.168], [6.396, 6.218, 6.437], [2.467, 9.939, 11.785], [6.425, 4.864, 7.374], [9.197, 1.808, 7.463], [9.499, 7.622, 12.968], [5.918, 7.503, 7.292], [6.14, 3.351, 6.797], [2.119, 2.193, 6.748], [5.834, 2.175, 7.866], [2.963, 2.697, 9.44], [3.899, 4.96, 5.72], [3.513, 6.377, 10.805], [10.445, 3.09, 5.489], [4.702, 3.563, 6.048], [5.559, 9.804, 13.37], [2.997, 0.992, 11.585], [1.465, 4.608, 10.551], [9.761, 5.168, 11.798], [5.031, 7.534, 12.354], [3.795, 2.087, 10.72], [1.794, 1.34, 14.094], [9.253, 0.593, 9.958], [7.493, 2.953, 5.914], [5.143, 2.388, 13.66], [9.284, 8.485, 10.59], [10.433, 9.154, 8.648], [0.663, 3.367, 15.18], [9.209, 6.753, 8.28], [0.376, 6.528, 6.462], [5.028, 0.92, 8.531], [8.432, 10.003, 13.708], [9.854, 1.72, 8.945], [5.696, 10.062, 8.031], [9.309, 6.097, 6.832], [1.32, 4.409, 7.443], [4.312, 3.642, 13.116], [7.587, 9.433, 22.042], [8.143, 0.248, 17.918], [2.333, 1.697, 23.808], [5.837, 3.069, 22.333], [7.368, 5.356, 18.504], [4.529, 2.461, 17.927], [4.089, 5.652, 23.436], [2.317, 8.168, 20.11], [2.337, 3.067, 22.335], [4.26, 1.502, 19.666], [9.336, 8.319, 22.335], [9.337, 5.563, 20.051], [5.84, 4.507, 23.859], [7.636, 1.424, 19.688], [0.556, 6.58, 19.673], [7.585, 6.907, 21.851], [0.589, 5.654, 23.436], [0.584, 6.906, 21.851], [9.337, 6.948, 23.809], [5.812, 7.699, 20.151], [9.47, 9.388, 18.688], [5.839, 9.757, 23.858], [0.437, 1.616, 19.704], [0.178, 5.439, 17.906], [5.625, 4.738, 16.357], [9.36, 2.908, 20.129], [2.334, 6.947, 23.811], [1.938, 9.111, 16.176], [2.336, 8.318, 22.337], [7.589, 5.654, 23.435], [4.082, 6.906, 21.852], [5.967, 0.385, 19.85], [0.587, 0.404, 23.433], [0.587, 9.432, 22.045], [2.251, 9.158, 18.072], [3.984, 7.858, 17.954], [3.647, 0.01, 18.503], [10.53, 2.641, 17.805], [0.583, 1.655, 21.849], [4.595, 5.447, 18.534], [0.803, 0.038, 18.567], [9.121, 4.246, 18.448], [7.704, 6.879, 19.748], [9.337, 9.757, 23.859], [4.08, 1.655, 21.85], [4.569, 6.473, 16.514], [0.589, 4.183, 22.046], [2.338, 9.756, 23.859], [2.312, 2.36, 20.023], [5.834, 1.699, 23.804], [7.562, 2.785, 18.22], [3.871, 6.818, 19.786], [2.34, 4.506, 23.86], [4.087, 0.405, 23.434], [9.334, 1.699, 23.805], [4.087, 4.182, 22.045], [5.835, 6.948, 23.807], [9.337, 3.069, 22.333], [0.466, 7.993, 18.169], [7.588, 0.405, 23.432], [4.086, 9.431, 22.045], [9.325, 0.314, 20.153], [2.826, 6.027, 15.98], [5.836, 8.319, 22.334], [5.891, 3.912, 18.213], [7.582, 1.658, 21.848], [5.799, 2.989, 20.187], [7.94, 0.149, 15.79], [9.338, 4.507, 23.859], [9.411, 8.1, 20.27], [7.588, 4.184, 22.043], [6.279, 9.738, 16.166], [7.265, 1.694, 14.901], [2.375, 3.917, 17.479], [0.657, 10.03, 14.54], [6.794, 0.94, 12.822], [4.991, 5.004, 13.565], [2.726, 3.783, 13.608], [4.076, 0.425, 15.286], [7.892, 8.14, 18.271], [2.428, 9.273, 13.218], [6.821, 3.872, 14.752], [9.856, 1.135, 15.772], [2.263, 5.578, 19.77], [9.337, 8.52, 15.48], [0.551, 6.902, 16.066], [3.112, 6.443, 13.636], [5.887, 9.321, 18.273]]}, "run_times": ["melt and quench of 2 cells with the learned potential PET-MAD, 64 runs (160 atoms): 3,443 to 6,582 s each on 4 vCPUs (AMD EPYC, Intel Xeon).", "r²SCAN relaxation, 127 runs (160 atoms): 231 to 2,718 s each on 16 vCPUs (AMD EPYC, Intel Xeon).", "HSE06 single point, 4 runs (160 atoms): 812 to 946 s each on 16 vCPUs (Intel Xeon)."]}